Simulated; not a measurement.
{"formula": "FePd4Zn", "space_group": "P4/mmm", "property": "plasma frequency and Fermi velocity", "method": {"name": "r²SCAN", "program": "The DFT code and BoltzTraP2 26.3.1", "known_error": "In our tests on 28 metals, its plasma frequencies missed the measured ones by 13% in the median and were mostly too high, most of all in the magnets Fe and FeSn, at 1.7 and 2.6 times the measured."}, "notes": ["BoltzTraP2 interpolated the bands from 312 irreducible k-points. The sums over the Fermi surface are at 300 K, without spin–orbit coupling. The plasma frequency is Drude's, unscreened. All electrons are taken to have one mean free path λ, which isn't calculated. Correlations that make electrons heavier are left out.", "These are the figures of the magnetic order that is given, and can change much with that order.", "The remaining notes are on the crystal's structure and ground state.", "r²SCAN puts the magnetic metals Cr, Fe and Co too low in energy beside many of their compounds, so one that has been made can seem unstable, most of all where that element is among its competing phases.", "r²SCAN can give a metal moments that are too large, or that the real one lacks, and can choose the wrong order."], "caution": "The crystal's structure or ground state is in some doubt; see the notes after the results.", "structure": {"cell": {"a": 2.896, "c": 10.226}, "sites": [["Fe", "1a", 0, 0, 0], ["Pd", "2g", 0, 0, 0.3452], ["Pd", "2h", 0.5, 0.5, 0.1548], ["Zn", "1d", 0.5, 0.5, 0.5]], "relaxed_in": "r²SCAN", "starting_structure": "a calculated one from the Alexandria database"}, "values": {"plasma_frequency_eV": 5.56, "rms_fermi_velocity_1e5_m_per_s": 6.69, "resistivity_times_mean_free_path_1e-16_ohm_m2": 11.4, "lowest_plasma_frequency_eV": 4.82, "highest_plasma_frequency_eV": 5.9, "resistivity_times_mean_free_path_along_best_axis_1e-16_ohm_m2": 10.2, "resistivity_times_mean_free_path_along_worst_axis_1e-16_ohm_m2": 15.1}, "ground_state": {"method": "r²SCAN", "program": "dft", "energy_above_hull_meV_per_atom": 11, "magnetic_order": "antiferromagnetic", "kind_of_order_is_decided_in_this_method": false}, "notes_on_the_results": {"notes": ["The plasma frequency is 5.90 eV in the ab plane and 4.82 along c, with a root mean square of 5.56. On their own k-mesh, these sums have 0.38 states per eV and atom at the Fermi level.", "The resistivity times λ is 10.2 × 10⁻¹⁶ Ω m² in the ab plane and 15.1 along c, with a harmonic mean of 11.4.", "The remaining notes are on the crystal's structure and ground state.", "The magnetic order is undecided, since the lowest states are too close to rank with confidence."]}, "run_times": {"this_property": ["r²SCAN single point with band energies, 5 runs (12 atoms, 576 k-points, spin-polarised): from 14 s (bands at 63 k-points) to 47 s (bands at 320 k-points) on 16 vCPUs (AMD EPYC), summing to 2.5 min.", "BoltzTraP2, band interpolation and Boltzmann transport, 3 runs (12 atoms, 32 bands): from 11 s (63 irreducible k-points) to 21 s (312 irreducible k-points) on 4 vCPUs (AMD EPYC), summing to 51 s.", "Together these used 44 vCPU-minutes."]}}